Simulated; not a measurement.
{"formula": "PtSn2", "space_group": "Fm-3m", "property": "electron–phonon coupling and superconductivity", "method": {"name": "Harmonic phonons and their coupling to the electrons by linear response in PBEsol, with spin–orbit coupling, and then the isotropic Eliashberg equations, with an assumed μ* of 0.13, the conventional value (arXiv:cond-mat/9604124), which we take at the phonons' root mean square energy", "program": "dft", "known_error": "In our tests on 11 heavy superconductors it gave 0.4 to 3.4 times the measured transition temperatures, and typically 0.8 times."}, "notes": ["The mesh of phonons stands for a supercell 14 Å wide. The electrons' smearing of 0.4 eV, with which the phonons were calculated, can hide a weak charge-density wave.", "A transition temperature of zero means that none was found down to 0.1 K.", "It's in PBEsol since the DFT code's linear response in r²SCAN doesn't take spin–orbit coupling."], "caution": "Some of these results are doubtful; see the notes after them.", "values": {"electron_phonon_coupling_lambda": 0.35, "lambda_by_the_element_that_moves": {"Pt": 0.18, "Sn": 0.18}, "three_lowest_branches_share_of_lambda_percent": 64, "most_strongly_coupled_share_of_the_zone_that_gives_half_of_lambda_percent": 41, "superconducting_temperature_K": 0.0, "superconducting_temperature_at_other_mu_star_K": {"0.10": 0.19, "0.16": 0}, "superconducting_temperature_anisotropic_K": 0.0, "sommerfeld_coefficient_with_phonon_enhancement_mJ_per_K2_per_mol_of_formula_units": 3.3, "states_of_both_spins_at_fermi_level_per_eV_per_atom": 0.34, "plasma_energy_eV": 5.4, "root_mean_square_fermi_speed_1e6_m_per_s": 0.85, "coupling_weighted_logarithmic_mean_phonon_energy_meV": 9.5, "coupling_weighted_root_mean_square_phonon_energy_meV": 12, "lambda_times_mean_square_phonon_energy_meV2": 48, "phonon_energy_below_which_half_of_lambda_lies_meV": 9.5, "highest_phonon_energy_meV": 22}, "structure": {"cell": {"a": 6.48}, "sites": [["Pt", "4a", 0, 0, 0], ["Sn", "8c", 0.25, 0.25, 0.25]], "relaxed_in": "r²SCAN", "starting_structure": "a measured one from the Crystallography Open Database"}, "ground_state": {"method": "r²SCAN", "program": "dft", "energy_above_hull_meV_per_atom": 0, "magnetic_order": "none"}, "notes_on_the_results": {"notes": ["The values aren't for the structure given, but for the one to which it relaxes again in PBEsol without spin–orbit coupling, where its volume is 1.2% smaller.", "With an eighth of the points on the mesh for the Fermi surface, λ comes out 1% lower. The full mesh's density of states is within 3% of the converged one. The phonons' own mesh wasn't refined. The phonons were calculated directly at none of the wavevectors that would double the primitive cell, so an instability there could be missed."]}, "run_times": {"this_property": ["PBEsol single point (3 atoms, 5×5×5 k-mesh): 1 s on 4 vCPUs (AMD EPYC).", "PBEsol relaxation, 2 runs (3 atoms): 7 s (15×15×15 k-mesh, 4 steps) and 9 s (8×8×8 k-mesh, 5 steps) on 4 vCPUs (AMD EPYC).", "PBEsol+SOC DFPT electron–phonon coupling with its ground state, Boltzmann resistivity and Eliashberg equations (3 atoms, 9×9×9 k-mesh, 3×3×3 q-mesh, 26×26×26 fine k- and q-mesh): 3.9 min on 60 vCPUs (AMD EPYC).", "Together these used 3.9 vCPU-hours."]}}